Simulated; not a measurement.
{"formula": "Li5AuO4", "space_group": "C2/m", "property": "band gap under pressure", "method": {"name": "r²SCAN, from cells of slightly less and more volume with the shape and atoms relaxed, at 0 K", "program": "dft", "known_error": "In our tests of r²SCAN on nine mostly stiff crystals without moments, the gap's dE/d ln V was on average 1.0 eV from the measured one and its dE/dP 7 meV per GPa, though a soft crystal's error per GPa can be many times that."}, "notes": ["The slopes leave out spin–orbit coupling, which can change them.", "The remaining notes are on the crystal's structure and ground state.", "In our tests on compounds of Rh, Ir, Pd, Pt or Au with oxygen or a halogen, the gap in r²SCAN was typically 30 to 50% narrower than HSE06's, which may itself be too wide."], "structure": {"cell": {"a": 4.69, "b": 9.443, "c": 4.686, "beta": 102.51}, "sites": [["Li", "2a", 0, 0, 0], ["Li", "4g", 0, 0.2806, 0], ["Li", "4h", 0, 0.2092, 0.5], ["Au", "2d", 0, 0.5, 0.5], ["O", "8j", 0.2442, 0.3526, 0.7498]], "relaxed_in": "r²SCAN", "starting_structure": "a calculated one from the Materials Project"}, "values": {"gap_slope_with_pressure_meV_per_GPa": 20.8, "gap_slope_with_log_volume_eV": -1.73, "least_direct_gap_slope_with_log_volume_eV": -1.73, "hydrostatic_bulk_modulus_GPa": 83.2}, "ground_state": {"method": "r²SCAN", "program": "dft", "energy_above_hull_meV_per_atom": 0, "band_gap_eV": 2.44, "band_gap_with_spin_orbit_eV": 2.46, "magnetic_order": "none"}, "notes_on_the_results": {"notes": ["With 2% less and more volume (steps of 0.02 in ln V), and the shape and atoms relaxed, the pressure changes by +1.74 and −1.59 GPa, which is a bulk modulus of 83.2 GPa. Each 1% of volume changes a by 0.40%, b by 0.25% and c by 0.40%, and the angles too.", "The r²SCAN gap changes by +35 meV when squeezed and by −34 meV when stretched, so dE/d ln V is −1.73 eV and dE/dP is 20.8 meV per GPa.", "The gap stays direct, so the least direct gap has nearly the same slope."]}, "run_times": {"this_property": ["r²SCAN relaxation in a fixed cell, 7 runs (10 atoms, 420 k-points): from 7 s (3 steps) to 20 s (4 steps) on 16 vCPUs (Intel Xeon), summing to 85 s.", "r²SCAN single point with band energies, 3 runs (10 atoms, 96 k-points): from 11 s (bands at 92 k-points) to 11 s (bands at 80 k-points) on 4 vCPUs (Intel Xeon), summing to 33 s.", "Together these used 25 vCPU-minutes."]}}